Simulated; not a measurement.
{"formula": "Al2O3", "crystal": "Al2O3", "space_group": "R-3c", "property": "how much a point defect lowers the lattice thermal conductivity", "of": {"defect": "Cu between the atoms", "charge": 1, "unpaired_electrons": 0, "masses_amu": {"Cu": 63.5}, "1e20_per_cm3_as_percent_of_the_atoms": 0.085}, "series": ["Defects between the atoms in Al2O3, at a charge of +1, as scatterers of heat", "Cu between the atoms in Al2O3, at each charge, as a scatterer of heat", "Cu between the atoms in different crystals, at a charge of +1, as a scatterer of heat"], "method": {"programs": "VASP 6.6.1 for the forces, phono3py 4.13 for three-phonon scattering and the Boltzmann equation, FourPhonon 1.3 for four-phonon scattering, and our own scripts for the sum over the three lowest branches, isotope scattering (by Tamura's formula), relaxations, force constants and T-matrix", "steps": ["The defect's spin and starting structure were taken from a separate search of ours in VASP, among several structures.", "It was relaxed in r²SCAN in supercells of 80 and 160 sites, and from r²SCAN's structure in HSE06 and in PBEsol in 80, each at that method's own lattice constants, in a uniform background charge. Its distances and stretching constants are given for the large supercell in r²SCAN, and for the small one in the other two.", "In each of those, force constants were calculated for the guest and its first neighbours, and for any far-moved or spin-bearing atoms and their neighbours, by moves of ±0.02 Å, with symmetry used for equivalent atoms. In r²SCAN's small supercell that was done for the nearest 15 atoms, out to about the second neighbours, and every method takes the outer ones' part from there. HSE06 and PBEsol take the change from the small supercell to the large one from r²SCAN. Further out, to about 8 Å, the change in the force constants comes from the defect's strain and the pure crystal's third-order constants.", "Each phonon's rate of scattering is the T-matrix's, which holds to all orders for one defect in an endless crystal (after Mingo and others, 2010). It's averaged over the defect's orientations, multiplied by the concentration, and added to the phonon's other rates. A rate that is given for a frequency is a weighted mean over the phonons within about 12% of it, each scaled to it as the fourth power (or within about 20% and as the square, for the pure crystal's). So near a sharp resonance it can be far from the rate at that very frequency. Mass and bonds interfere, so their separate parts don't add up to the whole. A resonance here is a frequency at which one scattering channel's phase shift rises through an odd multiple of π/2, where that channel scatters as strongly as it can. It may be sharp or very broad, and is counted only if the shift goes on by at least 0.1π before it falls back. The shifts are found with the crystal's spectrum smoothed over about 0.2% of its highest frequency, so a resonance that needs a sharper feature of that spectrum, such as a flat band's edge, isn't counted. In 200 tests on coarser grids of frequencies and wavevectors, 96% gave the same result within 3%. In the others the lowest resonance moved by up to 60%, or was found on only one grid.", "The pure crystal was relaxed in each method, at 0 K and with no thermal expansion. HSE06's was relaxed in r²SCAN with the hybrid's change in the forces and stress added, as found in a supercell of 80 atoms.", "Its harmonic force constants come from moving each atom by ±0.02 Å, in r²SCAN in a supercell of 160 atoms. HSE06's and PBEsol's are those, plus the method's own difference from r²SCAN in 80 atoms. Each supercell has one k-point, away from Γ, and a cutoff of 420 eV. The dipoles' long-range part has VASP's Born charges in PBEsol, and the electronic permittivity in r²SCAN from our DFT code. It's multiplied by 1.01 in HSE06 and 0.92 in PBEsol, as fitted to their distant force constants.", "Its third- and fourth-order constants were fitted to the forces in small, randomly shaken supercells, in r²SCAN and in PBEsol. HSE06 has no fit of its own. It takes r²SCAN's, with the third order multiplied by 0.99, the ratio of the two methods' cubic forces in one shaken supercell.", "The conductivity is the lattice's alone, with three-phonon, four-phonon and natural isotope scattering, and is a mean over directions unless one is named. Relaxation times were summed over a mesh of 2,535 wavevectors, except in the three lowest branches, which our own script summed over 6,000 distinct ones that crowd towards Γ. There the three- and four-phonon rates are interpolated, with the three-phonon ones near Γ calculated on meshes two and four times as fine. For longer waves than were calculated, both are taken to fall as the square of the frequency. What the full solution of the Boltzmann equation adds to the relaxation times' result was taken from a mesh of 441 wavevectors, and the tunnelling between branches was added."], "known_error": "This method missed our pass mark against measurements at 300 K. For 11 impurities that give few free carriers, r²SCAN's added thermal resistivity is typically off by a factor of 1.6, either way, where the mark was 1.5. The worst three are off by 2.5 to 3, and the conductivity itself typically by 22%. Of 21 pairs of their samples that differ clearly, 15 are in the right order. A twelfth impurity gave no result. No oxide or interstitial is in that check. It's much worse for dopants that give free carriers. For five in Si, 3C-SiC and GaN, the measured added resistivity is typically four times r²SCAN's, and can be far more, probably because the carriers' own scattering is left out. So these values aren't those of a crystal with that many free carriers. The change in the force constants is cut off beyond the nearest atoms, in every method alike. Against r²SCAN's own forces for a frozen sound wave, on ten dopants, that put the bonds' part of the scattering off by about 10% in the middle of the acoustic band, and by a typical factor of 1.5 (2.7 at worst) at the lowest frequencies tested, either way. Against published calculations of 12 defects, r²SCAN's added resistivity is within 40% for nine. For three shallow dopants it's about two to four times smaller than theirs, which we haven't explained."}, "results": {"r²SCAN": {"mean_conductivity_at_300_K_without_free_carriers_W_per_m_K": {"pure": 38.8, "1e17 per cm³": 38.8, "1e18 per cm³": 38.7, "1e19 per cm³": 37.3, "1e20 per cm³": 29.8, "1e21 per cm³": 14.8}, "defects_per_cm3_that_lower_it_by": {"a tenth": 3.1e+19, "half": 4.8e+20}, "with_1e20_defects_per_cm3": {"fall_at_300_K_percent": 23, "added_thermal_resistivity_at_300_K_m_K_per_kW": 7.8, "conductivity_at_300_K_with_part_of_the_scattering_W_per_m_K": {"the change of the bonds alone, as if the guest had no mass": 30.1}, "other_conductivities_W_per_m_K": {"across c, at 300 K": {"pure": 38.9, "with_defects": 29.9}, "along c, at 300 K": {"pure": 38.7, "with_defects": 29.6}, "at 200 K": {"pure": 76.0, "with_defects": 49.2}, "at 400 K": {"pure": 26.5, "with_defects": 22.0}, "at 600 K": {"pure": 16.7, "with_defects": 14.9}, "with boundaries that limit free paths to 20 nm, at 300 K": {"pure": 13.3, "with_defects": 11.0}, "with boundaries that limit free paths to 100 nm, at 300 K": {"pure": 22.5, "with_defects": 17.3}, "with boundaries that limit free paths to 1000 nm, at 300 K": {"pure": 32.2, "with_defects": 24.1}}, "below_which_half_of_the_heat_is_carried_by_relaxation_times_at_300_K": {"frequency_THz": {"pure": 5.1}, "free_path_nm": {"pure": 53}}, "mean_scattering_rates_of_phonons_at_300_K_per_ns": {"2 THz": {"by_the_defects": 5.1, "by_their_bonds_alone": 0.83, "in_the_pure_crystal": 33}, "3 THz": {"by_the_defects": 7.4, "by_their_bonds_alone": 5.0, "in_the_pure_crystal": 75}, "4 THz": {"by_the_defects": 78, "by_their_bonds_alone": 54, "in_the_pure_crystal": 130}, "6 THz": {"by_the_defects": 94, "by_their_bonds_alone": 96, "in_the_pure_crystal": 260}, "8 THz": {"by_the_defects": 120, "by_their_bonds_alone": 140, "in_the_pure_crystal": 360}, "12 THz": {"by_the_defects": 150, "by_their_bonds_alone": 150, "in_the_pure_crystal": 350}}}, "lowest_resonance": {"frequency_THz": 1.7}, "the_guest's_neighbours": [{"to": "6 O", "distance_Å": 2.06, "stretching_constant_eV_per_Å2": 4.8}, {"to": "2 Al", "distance_Å": 2.18, "stretching_constant_eV_per_Å2": 8.9}], "principal_stiffnesses_against_moving_that_atom_alone_eV_per_Å2": {"Cu": [5.4, 5.4, 18.4]}}, "HSE06": {"mean_conductivity_at_300_K_without_free_carriers_W_per_m_K": {"pure": 36.7, "1e17 per cm³": 36.7, "1e18 per cm³": 36.5, "1e19 per cm³": 35.2, "1e20 per cm³": 28.2, "1e21 per cm³": 14.2}, "defects_per_cm3_that_lower_it_by": {"a tenth": 3.1e+19, "half": 4.9e+20}, "with_1e20_defects_per_cm3": {"fall_at_300_K_percent": 23, "added_thermal_resistivity_at_300_K_m_K_per_kW": 8.2, "conductivity_at_300_K_with_part_of_the_scattering_W_per_m_K": {"the change of the bonds alone, as if the guest had no mass": 29.2}, "other_conductivities_W_per_m_K": {"across c, at 300 K": {"pure": 36.7, "with_defects": 28.3}, "along c, at 300 K": {"pure": 36.6, "with_defects": 28.0}, "at 200 K": {"pure": 71.3, "with_defects": 46.3}, "at 400 K": {"pure": 25.2, "with_defects": 20.9}, "at 600 K": {"pure": 15.9, "with_defects": 14.2}, "with boundaries that limit free paths to 20 nm, at 300 K": {"pure": 12.9, "with_defects": 10.7}, "with boundaries that limit free paths to 100 nm, at 300 K": {"pure": 21.5, "with_defects": 16.6}, "with boundaries that limit free paths to 1000 nm, at 300 K": {"pure": 30.5, "with_defects": 22.9}}, "below_which_half_of_the_heat_is_carried_by_relaxation_times_at_300_K": {"frequency_THz": {"pure": 5.1}, "free_path_nm": {"pure": 51}}, "mean_scattering_rates_of_phonons_at_300_K_per_ns": {"2 THz": {"by_the_defects": 8.2, "by_their_bonds_alone": 0.81, "in_the_pure_crystal": 35}, "3 THz": {"by_the_defects": 8.5, "by_their_bonds_alone": 4.5, "in_the_pure_crystal": 80}, "4 THz": {"by_the_defects": 52, "by_their_bonds_alone": 18, "in_the_pure_crystal": 140}, "6 THz": {"by_the_defects": 97, "by_their_bonds_alone": 150, "in_the_pure_crystal": 280}, "8 THz": {"by_the_defects": 130, "by_their_bonds_alone": 140, "in_the_pure_crystal": 380}, "12 THz": {"by_the_defects": 150, "by_their_bonds_alone": 160, "in_the_pure_crystal": 380}}}, "lowest_resonance": {"frequency_THz": 2.3}, "the_guest's_neighbours": [{"to": "6 O", "distance_Å": 2.06, "stretching_constant_eV_per_Å2": 5.2}, {"to": "2 Al", "distance_Å": 2.18, "stretching_constant_eV_per_Å2": 8.7}], "principal_stiffnesses_against_moving_that_atom_alone_eV_per_Å2": {"Cu": [6.4, 6.4, 18.8]}}, "PBEsol": {"mean_conductivity_at_300_K_without_free_carriers_W_per_m_K": {"pure": 35.9, "1e17 per cm³": 35.9, "1e18 per cm³": 35.8, "1e19 per cm³": 34.7, "1e20 per cm³": 28.2, "1e21 per cm³": 14.7}, "defects_per_cm3_that_lower_it_by": {"a tenth": 3.5e+19, "half": 5.7e+20}, "with_1e20_defects_per_cm3": {"fall_at_300_K_percent": 21, "added_thermal_resistivity_at_300_K_m_K_per_kW": 7.6, "conductivity_at_300_K_with_part_of_the_scattering_W_per_m_K": {"the change of the bonds alone, as if the guest had no mass": 28.5}, "other_conductivities_W_per_m_K": {"across c, at 300 K": {"pure": 36.1, "with_defects": 28.4}, "along c, at 300 K": {"pure": 35.5, "with_defects": 27.8}, "at 200 K": {"pure": 69.5, "with_defects": 46.9}, "at 400 K": {"pure": 24.7, "with_defects": 20.8}, "at 600 K": {"pure": 15.6, "with_defects": 14.0}, "with boundaries that limit free paths to 20 nm, at 300 K": {"pure": 12.7, "with_defects": 10.6}, "with boundaries that limit free paths to 100 nm, at 300 K": {"pure": 21.2, "with_defects": 16.5}, "with boundaries that limit free paths to 1000 nm, at 300 K": {"pure": 29.9, "with_defects": 23.0}}, "below_which_half_of_the_heat_is_carried_by_relaxation_times_at_300_K": {"frequency_THz": {"pure": 5.0}, "free_path_nm": {"pure": 49}}, "mean_scattering_rates_of_phonons_at_300_K_per_ns": {"2 THz": {"by_the_defects": 1.3, "by_their_bonds_alone": 21, "in_the_pure_crystal": 36}, "3 THz": {"by_the_defects": 8.6, "by_their_bonds_alone": 10, "in_the_pure_crystal": 81}, "4 THz": {"by_the_defects": 90, "by_their_bonds_alone": 24, "in_the_pure_crystal": 140}, "6 THz": {"by_the_defects": 96, "by_their_bonds_alone": 81, "in_the_pure_crystal": 280}, "8 THz": {"by_the_defects": 120, "by_their_bonds_alone": 130, "in_the_pure_crystal": 360}, "12 THz": {"by_the_defects": 150, "by_their_bonds_alone": 160, "in_the_pure_crystal": 380}}}, "the_guest's_neighbours": [{"to": "6 O", "distance_Å": 2.06, "stretching_constant_eV_per_Å2": 4.3}, {"to": "2 Al", "distance_Å": 2.19, "stretching_constant_eV_per_Å2": 8.9}], "principal_stiffnesses_against_moving_that_atom_alone_eV_per_Å2": {"Cu": [4.2, 4.2, 17.8]}}}, "structure": {"host": {"cell_in_Å": {"r²SCAN": {"a": 4.754, "c": 12.98}, "HSE06": {"a": 4.751, "c": 12.973}, "PBEsol": {"a": 4.773, "c": 13.008}}, "sites_in_r²SCAN": [["Al", "12c", 0.0, 0.0, 0.1482], ["O", "18e", 0.3063, 0.0, 0.25]], "starting_structure": "a measured one from the Crystallography Open Database"}, "the_guest's_place_in_r²SCAN_as_fractions_of_the_cell": [0.001, 0.0, 0.0], "nearby_atoms_in_r²SCAN_in_Å_from_the_guest_with_x_along_a_and_y_in_the_plane_of_a_and_b": [["Cu", 0.0, 0.0, 0.0], ["O", 0.92, 1.44, 1.15], ["O", 1.7, -0.08, -1.15], ["O", -1.71, 0.08, 1.15], ["O", 0.78, -1.52, 1.15], ["O", -0.92, -1.44, -1.15], ["O", -0.79, 1.51, -1.15], ["Al", 0.0, 0.0, 2.18], ["Al", 0.0, 0.0, -2.18], ["Al", 2.42, 1.4, -0.24], ["Al", 0.0, 2.8, 0.24], ["Al", -2.43, 1.4, -0.24], ["Al", 2.42, -1.4, 0.24], ["Al", 0.0, -2.8, -0.24], ["Al", -2.42, -1.4, 0.24]]}, "notes": {"on all the methods": ["These values are for this defect alone, spread at random, with no clusters or precipitates. The higher concentrations may be far more than the crystal can dissolve.", "A charged defect comes with free carriers or with other defects that balance its charge, and their own scattering is left out, as is any heat that carriers conduct. For a shallow dopant, the free carriers can scatter more than the dopant does.", "The charge's pull on the ions is included only within the supercell. In 16 tests in r²SCAN, carrying it on to 11 Å by Coulomb's law typically raised the added resistivity by about 10% (from −4 to +21%), so it's probably a little low here, unless other charges screen that pull. The rates at the lowest frequencies typically rose by half, and at most nearly threefold, while some others fell. In 56 more tests it moved the lowest resonance by over 10% in about a tenth, and at most by a factor of two.", "Spin–orbit coupling is left out.", "In r²SCAN, the added resistivity at 1e20 per cm³ changes by 0.26% without the finest mesh of wavevectors, by relaxation times, and by 0.32% if the second neighbours' own force constants come from the strain alone.", "One of the pure crystal's shear moduli can be found from its long waves in two ways, which elasticity requires to agree. As speeds of sound, they differ by 7% in r²SCAN, probably from errors in the supercell's most distant force constants. ", "The pure crystal's own force constants and scattering rates were calculated once beforehand, in 304 core-hours, which the runs below leave out.", "VASP prints its BRMIX warning once in a charged cell's first, rough run, since that starts from neutral atoms' density. That one is harmless."], "on r²SCAN": ["The guest is held so loosely that it would move by 0.17 Å (root mean square) along its softest direction at 300 K, against 0.06 Å in the pure crystal. Harmonic force constants describe that poorly, so these values are rough."], "on PBEsol": ["The guest is held so loosely that it would move by 0.39 Å (root mean square) along its softest direction at 300 K, against 0.06 Å in the pure crystal. Harmonic force constants describe that poorly, so these values are rough."]}, "run_times": ["r²SCAN relaxation in VASP, 2 runs (81 to 161 atoms): 974 to 1,853 s each on 16 vCPUs (AMD EPYC, Intel Xeon).", "r²SCAN force constants in VASP, 3 runs (81 to 161 atoms): 881 to 1,803 s each on 16 vCPUs (AMD EPYC, Intel Xeon).", "the change in the force constants, and the supercell's stability, 4 runs: 2 s each on 4 vCPUs (AMD EPYC).", "the T-matrix, and the Boltzmann equation in phono3py, 3 runs: 146 to 257 s each on 16 vCPUs (AMD EPYC, Intel Xeon).", "the scattering's phase shifts, for any resonances, 3 runs: 72 to 102 s each on 16 vCPUs (AMD EPYC).", "HSE06 relaxation in VASP (81 atoms): 679 s on 16 vCPUs (AMD EPYC).", "HSE06 force constants in VASP (81 atoms): 2,729 s on 16 vCPUs (AMD EPYC).", "PBEsol relaxation in VASP (81 atoms): 122 s on 16 vCPUs (AMD EPYC).", "PBEsol force constants in VASP (81 atoms): 408 s on 16 vCPUs (AMD EPYC)."]}